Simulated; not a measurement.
{"formula": "SrSmCuSe2S", "space_group": "Cmcm", "property": "relaxed structure and formation energy", "method": {"name": "r²SCAN", "program": "our DFT code", "known_error": "On compounds of trivalent lanthanides with 4f in the core in our tests, it missed measured volumes by 1.5% and five formation enthalpies by 0.1 eV per atom on average. Its competing phases and elements may have used any of our builds. Put on one zero, their energies agreed within 0.13 meV per atom in nine of ten, but about one magnetic run in fifty ended in another state."}, "notes": ["A learned potential took the relaxation's first steps, and DFT finished it. No distortion of lower symmetry was looked for, except any that an order of spins or orbitals brings, so the crystal may be unstable against one.", "The hull is built from a list of measured and predicted phases of these elements, in the same method. Most of those were relaxed by a learned potential and then loosely by DFT, which in a few left the potential's cell as it was.", "Our list of phases has no other structure of this formula, so none was compared.", "Sm is calculated as trivalent, with its 4f electrons held in the core, so their moment and levels are left out. Its PAW file is pslibrary's, regenerated with an added f projector that was set by agreement with VASP.", "Holding 4f in the core leaves false steps in formation energy from one lanthanide to the next. The energy above the hull mostly cancels these steps. A frozen 4f shell overstates the lanthanides' contraction. In our r²SCAN tests against measured cells, insulators' volumes were typically 2% too large with Pr or Nd and 1 to 2% too small with Dy to Tm, against 0.5% too large with Y, La or Lu. Sm's empty 4f level may really lie below the conduction band, and narrow the gap.", "r²SCAN puts Cu's and Ag's filled d levels too high, so such a compound's gap is typically 0.6 to 1.1 eV too narrow, and can close."], "values": {"formation_energy_eV_per_atom": -1.846, "energy_above_hull_meV_per_atom": 0, "band_gap_eV": 1.29, "gap_is_direct": false, "least_direct_gap_eV": 1.58, "density_g_per_cm3": 5.67, "volume_Å3_per_atom": 23.98, "magnetic_order_without_4f_moments": "none", "dimensions_of_bonding": 3, "is_polar": false, "nearest_neighbours_Å": {"Cu–S": 2.42, "Cu–Se": 2.46, "Sm–S": 2.8, "Sr–S": 3.03}, "neighbours": {"Sr": "2 S at 3.03 Å, 6 Se (4 at 3.20 and 2 at 3.61 Å) and 1 Cu at 3.54 Å", "Sm": "2 S at 2.80 Å, 4 Se at 2.90 Å and 4 Cu at 3.34 Å [SmS₂Se₄ octahedron]", "Cu": "2 S at 2.42 Å, 2 Se at 2.46 Å and 4 Sm at 3.34 Å [CuS₂Se₂ tetrahedron, angles 100 to 115°]", "Se": "1 Cu at 2.46 Å, 2 Sm at 2.90 Å and 3 Sr (2 at 3.20 and 1 at 3.61 Å)", "S": "2 Cu at 2.42 Å (115° apart), 2 Sm at 2.80 Å and 2 Sr at 3.03 Å"}, "lowest_mixture_of_other_formulas": [{"formula": "SrSmCuSe3", "space_group": "Pnma", "share_of_atoms": 0.667, "formation_energy_eV_per_atom": -1.797, "structure_is_by_analogy": true}, {"formula": "SrSmCuS3", "space_group": "Pnma", "share_of_atoms": 0.333, "formation_energy_eV_per_atom": -1.938}], "energy_above_that_mixture_meV_per_atom": -2}, "structure": {"cell": {"a": 4.078, "b": 13.425, "c": 10.512}, "sites": [["Sr", "4c", 0, 0.2615, 0.25], ["Sm", "4a", 0, 0, 0], ["Cu", "4c", 0, 0.5254, 0.25], ["Se", "8f", 0, 0.3568, 0.5707], ["S", "4c", 0, 0.9282, 0.25]], "relaxed_in": "r²SCAN", "before_relaxation": {"source": "a calculated one from the Open Quantum Materials Database", "space_group": "Cmcm", "cell": {"a": 4.088, "b": 13.473, "c": 10.523}, "sites": [["Sr", "4c", 0, 0.262, 0.25], ["Sm", "4a", 0, 0, 0], ["Cu", "4c", 0, 0.5266, 0.25], ["Se", "8f", 0, 0.3555, 0.5695], ["S", "4c", 0, 0.928, 0.25]]}}, "notes_on_the_results": {"notes": ["Through its 6 Se and 2 S, Sr shares faces with 2 Sr, edges with 4 Sr, 6 Sm and 3 Cu, and corners with 4 Sm and 4 Cu. Through its 4 Se and 2 S, Sm shares edges with 6 Sr, 2 Sm and 4 Cu, and corners with 4 Sr and 2 Sm (Sm–S–Sm 140°). Through its 2 Se and 2 S, Cu shares edges with 3 Sr and 4 Sm, and corners with 4 Sr and 2 Cu (Cu–S–Cu 115°).", "The formation energy is relative to fcc Sr (ferromagnetic in r²SCAN, unlike the real metal; the moments lower that metal by about 8 meV per Sr atom), rhombohedral Sm, fcc Cu, trigonal Se and orthorhombic S₈.", "No moments survive from a start with parallel spins.", "The band gap is indirect, from Γ to the zone-boundary point k = (0, 1, 0). The least direct gap lies at the zone-boundary point k = (0, 1, 0). Here k is in the reciprocal axes of the conventional cell."]}, "run_times": {"relaxation_and_ground_state": ["The learned potential PET-OMat, first guess at the structure, which DFT may not use (12 atoms): 14 s on 4 vCPUs (Intel Xeon).", "Our DFT code, r²SCAN single point, 2 runs (12 atoms): 30 s (48 k-points, spin-polarised) and 38 s (144 k-points) on 4 vCPUs (Intel Xeon).", "Our DFT code, r²SCAN relaxation (12 atoms, 48 k-points, 6 steps): 31 s on 4 vCPUs (Intel Xeon).", "Our DFT code, r²SCAN single point with band energies (12 atoms, 48 k-points, bands at 66 k-points): 5 s on 16 vCPUs (AMD EPYC).", "Our DFT code, r²SCAN single point with band energies (12 atoms, 48 k-points, bands at 23 k-points): 27 s on 4 vCPUs (Intel Xeon).", "Together these used 11 vCPU-minutes."]}}